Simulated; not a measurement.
{"series": "recombinative desorption, as the site's atoms change (reaction: Cl* + H* → HCl(g); crystal: Si; face: (001)-2×1; cover of the other sites: H; site: two neighbouring top atoms that aren't dimerised)", "what_changes": "the site's atoms", "about": "These values are gathered from the members' own records, and the series may have further members that aren't given here. A pair of members is compared in the methods that have both. The methods disagree on it if two put it in opposite orders, each by more than any stated margin, and it's otherwise too close to tell if one is within that margin. Signs are counted likewise. A percentage is null where the mean size is within the margin. Agreement between methods doesn't show that they're right.", "quantities": [{"quantity": "the barrier from the lowest earlier minimum on the surface to the saddle, in eV", "methods_and_checks": ["Plane-wave PAW DFT on slabs in the DFT code, with no zero-point terms. A learned potential proposed the structures, r²SCAN+rVV10 converged them, and any other method is a single point on those. This sort of step missed our check against measurements. Against 6 measured barriers to the desorption of H₂ from Si, Ge and diamond, and of HCl and HBr from Ge, with zero-point terms added and the lowest of our mechanisms for each, r²SCAN+rVV10 was off by 0.33 eV on average (15% of their mean size), and too high in 4. On the same structures the error was 0.34 eV (15%) in HSE06-D3(BJ), 0.43 eV (19%) in rev-vdW-DF2, 0.49 eV (21%) in RPBE. Of 8 differences over 0.3 eV between those cases, r²SCAN+rVV10 had the right sign in 8, and was off by 0.63 eV (39%) on average. Most of the references rest on desorption peaks with an assumed prefactor, and are uncertain by about 15%. The largest misses, on diamond, are each for one mechanism. RPBE has no dispersion term, so can put a state that dispersion binds, as it does a large adsorbed molecule, far too high. The methods' agreement is therefore also counted without it. A value “on a cluster” is a hybrid's on the slab, corrected to the named method on a cluster that is cut from it, and so isn't independent of that hybrid's."], "members": [{"member": "with one atom from each of two neighbouring top atoms that aren't dimerised (GeH–Cl and GeH–H)", "note": "Its own record lists a doubt.", "r²SCAN+rVV10": 1.68, "CCSD(T) on a cluster": 1.94, "HSE06-D3(BJ)": 1.76, "rev-vdW-DF2": 1.54, "RPBE": 1.59, "ωB97M-V": 1.92}, {"member": "with one atom from each of two neighbouring top atoms that aren't dimerised (SiH–Cl and GeH–H)", "r²SCAN+rVV10": 1.99, "CCSD(T) on a cluster": 2.26, "HSE06-D3(BJ)": 2.06, "rev-vdW-DF2": 1.82, "RPBE": 1.86, "ωB97M-V": 2.25}, {"member": "with one atom from each of two neighbouring top atoms that aren't dimerised (SiH–Cl and SiH–H)", "r²SCAN+rVV10": 2.11, "CCSD(T) on a cluster": 2.37, "HSE06-D3(BJ)": 2.18, "rev-vdW-DF2": 1.97, "RPBE": 2.0, "ωB97M-V": 2.37}], "agreement": {"margin": 0.03, "all methods but CCSD(T) on a cluster and RPBE": {"on_each_member's_sign": {"agree": 3, "disagree": 0}, "on_each_pair's_order": {"agree": 3, "disagree": 0}}, "all methods": {"on_each_member's_sign": {"agree": 3, "disagree": 0}, "on_each_pair's_order": {"agree": 3, "disagree": 0}}, "HSE06-D3(BJ) against r²SCAN+rVV10": {"on_each_member's_sign": {"agree": 3, "disagree": 0}, "on_each_pair's_order": {"agree": 3, "disagree": 0}, "mean_difference": 0.0733, "mean_absolute_difference_as_percent_of_the_mean_size": 3.8, "mean_absolute_difference_in_changes_between_members_as_percent_of_their_mean_size": 2.3}, "rev-vdW-DF2 against r²SCAN+rVV10": {"on_each_member's_sign": {"agree": 3, "disagree": 0}, "on_each_pair's_order": {"agree": 3, "disagree": 0}, "mean_difference": -0.15, "mean_absolute_difference_as_percent_of_the_mean_size": 7.8, "mean_absolute_difference_in_changes_between_members_as_percent_of_their_mean_size": 7.0}, "ωB97M-V against r²SCAN+rVV10": {"on_each_member's_sign": {"agree": 3, "disagree": 0}, "on_each_pair's_order": {"agree": 3, "disagree": 0}, "mean_difference": 0.253, "mean_absolute_difference_as_percent_of_the_mean_size": 13.1, "mean_absolute_difference_in_changes_between_members_as_percent_of_their_mean_size": 4.7}, "CCSD(T) on a cluster against r²SCAN+rVV10": {"on_each_member's_sign": {"agree": 3, "disagree": 0}, "on_each_pair's_order": {"agree": 3, "disagree": 0}, "mean_difference": 0.263, "mean_absolute_difference_as_percent_of_the_mean_size": 13.7, "mean_absolute_difference_in_changes_between_members_as_percent_of_their_mean_size": 2.3}, "RPBE against r²SCAN+rVV10": {"on_each_member's_sign": {"agree": 3, "disagree": 0}, "on_each_pair's_order": {"agree": 3, "disagree": 0}, "mean_difference": -0.11, "mean_absolute_difference_as_percent_of_the_mean_size": 5.7, "mean_absolute_difference_in_changes_between_members_as_percent_of_their_mean_size": 9.3}}}, {"quantity": "the largest rise on the whole way from the reactants to the products, any desorption included, in eV", "methods_and_checks": ["Plane-wave PAW DFT on slabs in the DFT code, with no zero-point terms. A learned potential proposed the structures, r²SCAN+rVV10 converged them, and any other method is a single point on those. This sort of step missed our check against measurements. Against 6 measured barriers to the desorption of H₂ from Si, Ge and diamond, and of HCl and HBr from Ge, with zero-point terms added and the lowest of our mechanisms for each, r²SCAN+rVV10 was off by 0.33 eV on average (15% of their mean size), and too high in 4. On the same structures the error was 0.34 eV (15%) in HSE06-D3(BJ), 0.43 eV (19%) in rev-vdW-DF2, 0.49 eV (21%) in RPBE. Of 8 differences over 0.3 eV between those cases, r²SCAN+rVV10 had the right sign in 8, and was off by 0.63 eV (39%) on average. Most of the references rest on desorption peaks with an assumed prefactor, and are uncertain by about 15%. The largest misses, on diamond, are each for one mechanism. RPBE has no dispersion term, so can put a state that dispersion binds, as it does a large adsorbed molecule, far too high. The methods' agreement is therefore also counted without it. A value “on a cluster” is a hybrid's on the slab, corrected to the named method on a cluster that is cut from it, and so isn't independent of that hybrid's."], "members": [{"member": "with one atom from each of two neighbouring top atoms that aren't dimerised (GeH–Cl and GeH–H)", "note": "Its own record lists a doubt.", "r²SCAN+rVV10": 1.68, "CCSD(T) on a cluster": 1.94, "HSE06-D3(BJ)": 1.76, "rev-vdW-DF2": 1.54, "RPBE": 1.59, "ωB97M-V": 1.92}, {"member": "with one atom from each of two neighbouring top atoms that aren't dimerised (SiH–Cl and GeH–H)", "r²SCAN+rVV10": 1.99, "CCSD(T) on a cluster": 2.26, "HSE06-D3(BJ)": 2.06, "rev-vdW-DF2": 1.82, "RPBE": 1.86, "ωB97M-V": 2.25}, {"member": "with one atom from each of two neighbouring top atoms that aren't dimerised (SiH–Cl and SiH–H)", "r²SCAN+rVV10": 2.11, "CCSD(T) on a cluster": 2.37, "HSE06-D3(BJ)": 2.18, "rev-vdW-DF2": 1.97, "RPBE": 2.0, "ωB97M-V": 2.37}], "agreement": {"margin": 0.03, "all methods but CCSD(T) on a cluster and RPBE": {"on_each_member's_sign": {"agree": 3, "disagree": 0}, "on_each_pair's_order": {"agree": 3, "disagree": 0}}, "all methods": {"on_each_member's_sign": {"agree": 3, "disagree": 0}, "on_each_pair's_order": {"agree": 3, "disagree": 0}}, "HSE06-D3(BJ) against r²SCAN+rVV10": {"on_each_member's_sign": {"agree": 3, "disagree": 0}, "on_each_pair's_order": {"agree": 3, "disagree": 0}, "mean_difference": 0.0733, "mean_absolute_difference_as_percent_of_the_mean_size": 3.8, "mean_absolute_difference_in_changes_between_members_as_percent_of_their_mean_size": 2.3}, "rev-vdW-DF2 against r²SCAN+rVV10": {"on_each_member's_sign": {"agree": 3, "disagree": 0}, "on_each_pair's_order": {"agree": 3, "disagree": 0}, "mean_difference": -0.15, "mean_absolute_difference_as_percent_of_the_mean_size": 7.8, "mean_absolute_difference_in_changes_between_members_as_percent_of_their_mean_size": 7.0}, "ωB97M-V against r²SCAN+rVV10": {"on_each_member's_sign": {"agree": 3, "disagree": 0}, "on_each_pair's_order": {"agree": 3, "disagree": 0}, "mean_difference": 0.253, "mean_absolute_difference_as_percent_of_the_mean_size": 13.1, "mean_absolute_difference_in_changes_between_members_as_percent_of_their_mean_size": 4.7}, "CCSD(T) on a cluster against r²SCAN+rVV10": {"on_each_member's_sign": {"agree": 3, "disagree": 0}, "on_each_pair's_order": {"agree": 3, "disagree": 0}, "mean_difference": 0.263, "mean_absolute_difference_as_percent_of_the_mean_size": 13.7, "mean_absolute_difference_in_changes_between_members_as_percent_of_their_mean_size": 2.3}, "RPBE against r²SCAN+rVV10": {"on_each_member's_sign": {"agree": 3, "disagree": 0}, "on_each_pair's_order": {"agree": 3, "disagree": 0}, "mean_difference": -0.11, "mean_absolute_difference_as_percent_of_the_mean_size": 5.7, "mean_absolute_difference_in_changes_between_members_as_percent_of_their_mean_size": 9.3}}}, {"quantity": "the reaction energy, in eV", "methods_and_checks": ["Plane-wave PAW DFT on slabs in the DFT code, with no zero-point terms. A learned potential proposed the structures, r²SCAN+rVV10 converged them, and any other method is a single point on those. This sort of step missed our check against measurements. Against 6 measured barriers to the desorption of H₂ from Si, Ge and diamond, and of HCl and HBr from Ge, with zero-point terms added and the lowest of our mechanisms for each, r²SCAN+rVV10 was off by 0.33 eV on average (15% of their mean size), and too high in 4. On the same structures the error was 0.34 eV (15%) in HSE06-D3(BJ), 0.43 eV (19%) in rev-vdW-DF2, 0.49 eV (21%) in RPBE. Of 8 differences over 0.3 eV between those cases, r²SCAN+rVV10 had the right sign in 8, and was off by 0.63 eV (39%) on average. Most of the references rest on desorption peaks with an assumed prefactor, and are uncertain by about 15%. The largest misses, on diamond, are each for one mechanism. RPBE has no dispersion term, so can put a state that dispersion binds, as it does a large adsorbed molecule, far too high. The methods' agreement is therefore also counted without it. A value “on a cluster” is a hybrid's on the slab, corrected to the named method on a cluster that is cut from it, and so isn't independent of that hybrid's."], "members": [{"member": "with one atom from each of two neighbouring top atoms that aren't dimerised (GeH–Cl and GeH–H)", "note": "Its own record lists a doubt.", "r²SCAN+rVV10": 0.45, "CCSD(T) on a cluster": 0.4, "HSE06-D3(BJ)": 0.46, "rev-vdW-DF2": 0.41, "RPBE": -0.01, "ωB97M-V": 0.48}, {"member": "with one atom from each of two neighbouring top atoms that aren't dimerised (SiH–Cl and GeH–H)", "r²SCAN+rVV10": 0.79, "CCSD(T) on a cluster": 0.78, "HSE06-D3(BJ)": 0.79, "rev-vdW-DF2": 0.73, "RPBE": 0.28, "ωB97M-V": 0.85}, {"member": "with one atom from each of two neighbouring top atoms that aren't dimerised (SiH–Cl and SiH–H)", "r²SCAN+rVV10": 0.94, "CCSD(T) on a cluster": 0.94, "HSE06-D3(BJ)": 0.93, "rev-vdW-DF2": 0.89, "RPBE": 0.42, "ωB97M-V": 1.02}], "agreement": {"margin": 0.03, "all methods but CCSD(T) on a cluster and RPBE": {"on_each_member's_sign": {"agree": 3, "disagree": 0}, "on_each_pair's_order": {"agree": 3, "disagree": 0}}, "all methods": {"on_each_member's_sign": {"agree": 2, "disagree": 0, "too_close_to_tell": 1}, "on_each_pair's_order": {"agree": 3, "disagree": 0}}, "HSE06-D3(BJ) against r²SCAN+rVV10": {"on_each_member's_sign": {"agree": 3, "disagree": 0}, "on_each_pair's_order": {"agree": 3, "disagree": 0}, "mean_difference": 0.0, "mean_absolute_difference_as_percent_of_the_mean_size": 0.9, "mean_absolute_difference_in_changes_between_members_as_percent_of_their_mean_size": 4.1}, "rev-vdW-DF2 against r²SCAN+rVV10": {"on_each_member's_sign": {"agree": 3, "disagree": 0}, "on_each_pair's_order": {"agree": 3, "disagree": 0}, "mean_difference": -0.05, "mean_absolute_difference_as_percent_of_the_mean_size": 6.9, "mean_absolute_difference_in_changes_between_members_as_percent_of_their_mean_size": 4.1}, "ωB97M-V against r²SCAN+rVV10": {"on_each_member's_sign": {"agree": 3, "disagree": 0}, "on_each_pair's_order": {"agree": 3, "disagree": 0}, "mean_difference": 0.0567, "mean_absolute_difference_as_percent_of_the_mean_size": 7.8, "mean_absolute_difference_in_changes_between_members_as_percent_of_their_mean_size": 10.2}, "CCSD(T) on a cluster against r²SCAN+rVV10": {"on_each_member's_sign": {"agree": 3, "disagree": 0}, "on_each_pair's_order": {"agree": 3, "disagree": 0}, "mean_difference": -0.02, "mean_absolute_difference_as_percent_of_the_mean_size": 2.8, "mean_absolute_difference_in_changes_between_members_as_percent_of_their_mean_size": 10.2}, "RPBE against r²SCAN+rVV10": {"on_each_member's_sign": {"agree": 2, "disagree": 0, "too_close_to_tell": 1}, "on_each_pair's_order": {"agree": 3, "disagree": 0}, "mean_difference": -0.497, "mean_absolute_difference_as_percent_of_the_mean_size": 68.3, "mean_absolute_difference_in_changes_between_members_as_percent_of_their_mean_size": 12.2}}}]}